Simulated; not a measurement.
{"formula": "BaAg2ScSe4", "space_group": "I222", "property": "plasma frequency and Fermi velocity", "method": {"name": "r²SCAN+rVV10", "program": "The DFT code and BoltzTraP2 26.3.1", "known_error": "In our tests on 28 metals, its plasma frequencies missed the measured ones by 13% in the median and were mostly too high, most of all in the magnets Fe and FeSn, at 1.7 and 2.6 times the measured."}, "notes": ["BoltzTraP2 interpolated the bands from 428 irreducible k-points. The sums over the Fermi surface are at 300 K, without spin–orbit coupling. The plasma frequency is Drude's, unscreened. All electrons are taken to have one mean free path λ, which isn't calculated. Correlations that make electrons heavier are left out."], "structure": {"cell": {"a": 6.954, "b": 7.347, "c": 8.293}, "sites": [["Ag", "4i", 0, 0, 0.3191], ["Ba", "2b", 0.5, 0, 0], ["Sc", "2d", 0, 0.5, 0], ["Se", "8k", 0.2053, 0.2906, 0.1787]], "relaxed_in": "r²SCAN+rVV10", "starting_structure": "a calculated one from the Alexandria database"}, "values": {"plasma_frequency_eV": 2.14, "rms_fermi_velocity_1e5_m_per_s": 4.19, "resistivity_times_mean_free_path_1e-16_ohm_m2": 47.0, "lowest_plasma_frequency_eV": 1.95, "highest_plasma_frequency_eV": 2.47, "resistivity_times_mean_free_path_along_best_axis_1e-16_ohm_m2": 34.9, "resistivity_times_mean_free_path_along_worst_axis_1e-16_ohm_m2": 61.8}, "ground_state": {"method": "r²SCAN+rVV10", "program": "dft", "energy_above_hull_meV_per_atom": 117, "magnetic_order": "none"}, "notes_on_the_results": {"notes": ["The plasma frequency is 2.47 eV along a, 1.96 along c and 1.95 along b, with a root mean square of 2.14. On their own k-mesh, these sums have 0.26 states per eV and atom at the Fermi level.", "The resistivity times λ is 34.9 × 10⁻¹⁶ Ω m² along a, 52.7 along c and 61.8 along b, with a harmonic mean of 47.0."]}, "run_times": {"this_property": ["r²SCAN+rVV10 single point with band energies, 5 runs (8 atoms, 6×6×6 k-mesh): from 8 s (bands at 64 k-points) to 26 s (bands at 320 k-points) on 16 vCPUs (AMD EPYC), summing to 91 s.", "BoltzTraP2, band interpolation and Boltzmann transport, 3 runs (8 atoms, 2 bands): from 2 s (171 irreducible k-points) to 3 s (428 irreducible k-points) on 4 vCPUs (AMD EPYC), summing to 8 s.", "Together these used 25 vCPU-minutes."]}}